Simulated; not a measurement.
{"formula": "Ba2RhCu3Sb4", "space_group": "P-4m2", "property": "electric field gradients and quadrupole couplings", "method": {"name": "r²SCAN", "program": "dft", "known_error": "In our tests on 74 crystals, 83 quadrupole couplings of various elements lay typically 10% from the measured ones, and within 25% four times in five, though small ones can be far off."}, "notes": ["The gradients are for atoms at rest. Vzz is the tensor's principal value of largest size. A coupling is the size of eQVzz/h, for the isotope's tabulated quadrupole moment Q (Stone, IAEA, INDC(NDS)-0833, 2021). A site's number counts its element's sites in the structure's order.", "Spin–orbit coupling is left out, which can move the gradients at and beside Sb. In our tests it moved some heavy elements' by next to nothing, and Bi's in Bi₂Se₃ by over half."], "caution": "Some of these results are doubtful; see the notes after them.", "values": {"sites": {"Ba": {"Vzz_1e21_V_per_m2": -1.48, "asymmetry": 0.76, "isotope": "137Ba", "quadrupole_coupling_size_MHz": 8.46, "highest_NQR_line_MHz": 4.62}, "Rh": {"Vzz_1e21_V_per_m2": 1.48, "asymmetry": 0.0}, "Cu1": {"Vzz_1e21_V_per_m2": 0.68, "asymmetry": 0.0, "Vzz_axis": "along c", "isotope": "63Cu", "quadrupole_coupling_size_MHz": 3.64, "highest_NQR_line_MHz": 1.82}, "Cu2": {"Vzz_1e21_V_per_m2": 0.38, "asymmetry": 0.84, "Vzz_axis": "at right angles to c", "isotope": "63Cu", "quadrupole_coupling_size_MHz": 2.03, "highest_NQR_line_MHz": 1.13}, "Sb1": {"Vzz_1e21_V_per_m2": -30.4, "asymmetry": 0.0, "isotope": "121Sb", "quadrupole_coupling_size_MHz": 399, "highest_NQR_line_MHz": 120}, "Sb2": {"Vzz_1e21_V_per_m2": -27.0, "asymmetry": 0.0, "isotope": "121Sb", "quadrupole_coupling_size_MHz": 354, "highest_NQR_line_MHz": 106}, "Sb3": {"Vzz_1e21_V_per_m2": 2.86, "asymmetry": 0.33, "isotope": "121Sb", "quadrupole_coupling_size_MHz": 37.5, "highest_NQR_line_MHz": 11.0}}}, "structure": {"cell": {"a": 4.727, "c": 10.568}, "sites": [["Ba", "2g", 0, 0.5, 0.2429], ["Rh", "1a", 0, 0, 0], ["Cu", "1b", 0.5, 0.5, 0], ["Cu", "2g", 0, 0.5, 0.6252], ["Sb", "1c", 0.5, 0.5, 0.5], ["Sb", "1d", 0, 0, 0.5], ["Sb", "2g", 0, 0.5, 0.8804]], "relaxed_in": "r²SCAN", "starting_structure": "a calculated one from the Alexandria database"}, "ground_state": {"method": "r²SCAN", "program": "dft", "energy_above_hull_meV_per_atom": 93, "magnetic_order": "none"}, "notes_on_the_results": {"notes": ["At Cu2, a coarser mesh of k-points changes the gradient by 7%.", "By Löwdin's projections, Cu1's d orbitals hold 9.77 electrons, and dxy + dx²−y² − (dxz + dyz)/2 − dz² is 0.00, with z along the axis of Vzz; Cu2's d orbitals hold 9.75 electrons, and dxy + dx²−y² − (dxz + dyz)/2 − dz² is +0.01, with z along the axis of Vzz. These counts move charge from anions to cations, so they compare only between sites with like neighbours, and to about 0.03 electron. A positive imbalance makes Vzz more positive, but uneven p orbitals, which aren't counted, often outweigh it.", "At Ba, Rh, Sb1, Sb2 and Sb3, a coarser mesh of k-points may change the gradient by up to a quarter, or by 0.04 × 10²¹ V/m² where it is small.", "Where the asymmetry is near 1, Vzz's sign and axis say little."]}, "run_times": {"this_property": ["r²SCAN single point with electric field gradients (10 atoms, 1,620 k-points): 44 s on 16 vCPUs (AMD EPYC).", "r²SCAN single point with electric field gradients (10 atoms, 768 k-points): 69 s on 4 vCPUs (AMD EPYC).", "r²SCAN single point (10 atoms, 384 k-points): 63 s on 4 vCPUs (AMD EPYC).", "Together these used 21 vCPU-minutes."]}}